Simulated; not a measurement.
{"formula": "Sc2ZrRu2", "space_group": "Cmmm", "property": "Bader charges", "method": {"name": "r²SCAN, with Bader's analysis of the density", "program": "our DFT code", "known_error": "In our tests on over 100 crystals, our DFT code's and VASP's mean charges of an element differed by 0.01 e in the median, and by about 0.3 e at most, in perchlorates, where our DFT code's match a calculation with all the electrons."}, "notes": ["A Bader charge is not an oxidation state: in a salt it's usually smaller, and in an alloy it also counts how the atoms share the space.", "Our own script averages the atoms' charges, and gives any maximum of the density on a bond between two like atoms of a non-metal or metalloid to those atoms.", "Electrons between the atoms, as in an electride, count as an atom's unless the density has a maximum there."], "values": {"mean_charges_e": {"Sc": 1.18, "Zr": 1.54, "Ru": -1.95}, "mean_basin_volumes_Å3": {"Sc": 16.6, "Zr": 12.9, "Ru": 26.3}}, "structure": {"cell": {"a": 3.204, "b": 19.38, "c": 3.179}, "sites": [["Sc", "4i", 0, 0.1666, 0], ["Zr", "2a", 0, 0, 0], ["Ru", "4j", 0, 0.414, 0.5]], "relaxed_in": "r²SCAN", "starting_structure": "a calculated one from the Alexandria database"}, "ground_state": {"method": "r²SCAN", "program": "our DFT code", "energy_above_hull_meV_per_atom": 76, "magnetic_order": "none"}, "run_times": {"this_property": ["Our DFT code, r²SCAN single point with Bader charges (5 atoms, 900 k-points): 27 s on 4 vCPUs (Intel Xeon)."]}}